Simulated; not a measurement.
{"title": "GeCl₂(g) + H* → GeHCl₂*, at a surface Ge atom next to Si on H-covered Si(001)-2×1", "sort": "insertion in a surface bond", "process": "epitaxy on Si from the vapour, or its doping, pretreatment or contamination", "equation": "GeCl₂(g) + H* → GeHCl₂*", "surface": "H-covered Si(001)-2×1: rows of dimers, eight to a cell. Each dangling bond bears H. The site is the two atoms of one dimer (Ge and Si), which each bear H. The step takes place at the first of those two atoms. In the equation, * marks a group on the surface.", "molecules": ["dichlorogermylene"], "series": [{"series": "insertion in a surface bond, as the reaction changes (crystal: Si; face: (001)-2×1; cover of the other sites: H; at a surface Ge atom next to Si)", "what_changes": "the reaction", "here": "GeCl₂(g) + H* → GeHCl₂*"}, {"series": "insertion in a surface bond, as the site's atoms change (reaction: GeCl₂(g) + H* → GeHCl₂*; crystal: Si; face: (001)-2×1; cover of the other sites: H)", "what_changes": "the site's atoms", "here": "at a surface Ge atom next to Si"}], "method": {"slab": "The slab has 7 atomic layers, and was built at the bulk's r²SCAN+rVV10 lattice constants. Its lowest two layers are held, as is the underside's ending of H. The top's reconstruction and cover were chosen, and weren't tested against others. For this record DFT relaxed all but the 64 held atoms of the slab's 160 (GeSi₁₁₁H₄₈), in a periodic cell of 15.37 by 15.37 Å at 90° (2.36 nm²) that is 25 Å high. Any DFT that went into making the slab beforehand, as for its lattice constants, was done in our DFT code, another plane-wave PAW code.", "dft": "Plane-wave PAW DFT in VASP 6.6.1, with a cutoff of 500 eV, the single k-point (0.25, 0.25), Gaussian smearing of 0.02 eV and a dipole correction. Each gas is one molecule in a box, at the same cutoff. The PAW datasets are VASP's Cl_h, Ge_d, H_GW and Si, whose projectors are applied in real space on slabs. Structures were converged on r²SCAN+rVV10's own forces, to 0.03 eV/Å unless a doubt says otherwise, by our optimiser, in which a learned potential only chooses the next point. Each energy is then a single point from a fresh start, with its total moment held at a whole number. Where a closed shell on a slab had orbitals that polarise easily, or a narrow gap, a start with opposed moments was tried too, and a triplet if that won, if the gap was narrow or, in r²SCAN+rVV10, if one atom had filled and empty levels close together. A molecule with a small gap was tried at other total moments. Other methods began from r²SCAN+rVV10's moments, and on a slab kept an open shell's total. The lowest state is given, and that search can miss a lower one. The values in HSE06-D3(BJ), rev-vdW-DF2 and RPBE are such single points on r²SCAN+rVV10's structures, and not those methods' own minima or saddles. RPBE has no dispersion term, so can put a state that dispersion binds, as it does a large adsorbed molecule, far too high. Short launches in RPBE start each run, seed its spins, and print the charges of r²SCAN+rVV10's orbitals, which they then hold still. Their energies and forces, of which VASP can warn, aren't used.", "search": "Paths were searched with the potential PET-MAD (PET-MAD-S 1.6, learned from r²SCAN without spin), with D3(BJ) added. From 1 choice of reacting atoms it relaxed 112 poses with the bonds half made, tried to climb from 21 of them to saddles, and drove the bonds from 10 other starts, and found 26 paths, repeats included. 4 of the lowest paths were then tried in DFT. The record gives one that runs downhill from the gas if there is one, and otherwise the lowest, preferring those without side reactions. Each saddle has a negative curvature in DFT, and was followed down on both sides. A lower path, or another reaction altogether, may exist. Any barrier between the gas and the path's start wasn't searched for in DFT.", "clusters": "A value “on a cluster” is the slab's in HSE06-D3(BJ), plus the named method's less HSE06-D3(BJ)'s on H10Cl2Ge2Si3, which is cut from each structure around the reacting atoms, with H on its 8 cut bonds. A gas is its own cluster. Those runs are PySCF's, all-electron and scalar-relativistic (X2C), with density fitting and no counterpoise correction. The functionals are in x2c-TZVPPall with added diffuse functions, and the VV10 and rVV10 terms are evaluated on densities that were converged without them. CCSD(T) is on restricted Hartree–Fock orbitals in x2c-TZVPPall, with a frozen core, and without the empty natural orbitals that MP2 and HSE06 hardly fill. MP2 adds those orbitals and the step to x2c-QZVPPall with diffuse functions, without extrapolating. Whatever the cluster leaves out, such as most of a molecule's binding by dispersion, stays the hybrid's. As a test of the cut, the change from r²SCAN+rVV10 to HSE06-D3(BJ) in the barrier differs by 0.01 eV between cluster and slab, or 1% of that value. In six other cases, ωB97M-V's values on a cluster lay a mean 0.07 eV (6%) from its values on the whole slab in our DFT code, mostly binding more, and 0.19 eV (25%) for one adsorption.", "zero_point_terms": "They are harmonic, from the vibrations of 9 atoms at and around the reacting bonds, with all the others held. Each is for r²SCAN+rVV10's own states, and needn't suit a method whose value is between others. DFT's are from central differences of 0.03 Å, which soften the turning of an X–H, so that a free H₂'s or HF's reads up to about 200i cm⁻¹. "}, "known_errors": ["This sort of step hasn't been checked against measurements. Where 17 of our saddles' energies from the gas were set against experiments, mostly for small molecules on silicon and metals, r²SCAN+rVV10 was off by 0.38 eV on average (70% of their mean size), and too low in 16. On the same structures the error was 0.30 eV (55%) in rev-vdW-DF2, 0.28 eV (51%) in RPBE. These checks, and any counts of repeated searches, are from calculations in our DFT code, another code. On our DFT code's structures for 81 cases, VASP's barriers and energies differed from that code's by a mean 0.016 eV in r²SCAN+rVV10 (1.4% of their mean size), by 0.009 eV or less in HSE06-D3(BJ) and RPBE (under 1%), and by 0.031 eV in rev-vdW-DF2 (3%). In the 38 quickest of 64 cases that were repeated whole, r²SCAN+rVV10's values differed by a median 0.013 eV (1%). But three of those searches ended with another path or site, and had values up to fourfold, or 1.5 eV, apart.", "In 94 random steps of this kind, a second search with two to four times the tries found a path more than 0.1 eV lower, or one with no barrier, in 6, where barriers averaged 1.0 eV. Six slower ones hadn't ended, and neither search can find a mechanism that wasn't among its routes.", "In our DFT code, a finer k-mesh moved barriers and reaction energies by under 0.01 eV on average (under 1%), and by 0.17 eV at most.", "Energies are electronic ones, extrapolated to no smearing, with no zero-point, thermal or entropy terms and no spin–orbit coupling. They hold for this slab and coverage, and the slab's size wasn't varied for this case."], "reacting_bonds": {"site_and_mechanism": "the Ge atom enters the Ge–H bond", "bonds_to_form": ["Ge161–Ge11", "Ge161–H159"], "bonds_to_break": ["Ge11–H159"]}, "outcome": "One saddle was found on the path.", "values": [{"quantity": "barrier", "definition": "The energy of the saddle less that of the path's start.", "eV": {"r²SCAN+rVV10": 1.18, "CCSD(T) on a cluster": 1.25, "HSE06-D3(BJ)": 1.21, "rev-vdW-DF2": 1.19, "RPBE": 1.06, "ωB97M-V on a cluster": 1.32}, "agreement": "The slab's 3 methods with dispersion span 0.03 eV, or 3% of r²SCAN+rVV10's value.", "zero_point_term_to_add_eV": {"r²SCAN+rVV10": -0.02}}, {"quantity": "saddle's energy from the gas", "definition": "The energy of the saddle less that of the reactants apart. It's negative where the saddle lies below the gas's level.", "eV": {"r²SCAN+rVV10": 0.52, "CCSD(T) on a cluster": 0.64, "HSE06-D3(BJ)": 0.44, "rev-vdW-DF2": 0.57, "RPBE": 1.32, "ωB97M-V on a cluster": 0.71}, "agreement": "The slab's 3 methods with dispersion agree on the sign, and span 0.13 eV, or 25% of r²SCAN+rVV10's value. RPBE, without dispersion, has the same sign as r²SCAN+rVV10.", "zero_point_term_to_add_eV": {"r²SCAN+rVV10": -0.01}}, {"quantity": "reverse barrier", "definition": "The energy of the saddle less that of the path's end.", "eV": {"r²SCAN+rVV10": 1.66, "CCSD(T) on a cluster": 1.83, "HSE06-D3(BJ)": 1.72, "rev-vdW-DF2": 1.46, "RPBE": 1.65, "ωB97M-V on a cluster": 1.78}, "agreement": "The slab's 3 methods with dispersion span 0.26 eV, or 16% of r²SCAN+rVV10's value.", "zero_point_term_to_add_eV": {"r²SCAN+rVV10": -0.06}}, {"quantity": "largest rise", "definition": "Each method's own largest rise from one state to a later one, between the reactants and the products, among the states that it calculated. In r²SCAN+rVV10 it's from the path's start to the saddle.", "eV": {"r²SCAN+rVV10": 1.18, "CCSD(T) on a cluster": 1.25, "HSE06-D3(BJ)": 1.21, "rev-vdW-DF2": 1.19, "RPBE": 1.32, "ωB97M-V on a cluster": 1.32}, "agreement": "The slab's 3 methods with dispersion span 0.03 eV, or 3% of r²SCAN+rVV10's value.", "zero_point_term_to_add_eV": {"r²SCAN+rVV10": -0.02}}, {"quantity": "adsorption energy", "definition": "The energy of the path's start less that of the reactants apart. It's negative where the gas binds, before it reacts. Only places near the reacting sites were searched.", "eV": {"r²SCAN+rVV10": -0.67, "CCSD(T) on a cluster": -0.61, "HSE06-D3(BJ)": -0.78, "rev-vdW-DF2": -0.62, "RPBE": 0.26, "ωB97M-V on a cluster": -0.62}, "agreement": "The slab's 3 methods with dispersion agree on the sign, and span 0.16 eV, or 24% of r²SCAN+rVV10's value. RPBE, without dispersion, has the opposite sign to r²SCAN+rVV10.", "zero_point_term_to_add_eV": {"r²SCAN+rVV10": 0.01}}, {"quantity": "reaction energy", "definition": "The energy of the path's end less that of the reactants apart. It's negative where the step releases energy. The product is the minimum in which this path ends, and may not be the lowest.", "eV": {"r²SCAN+rVV10": -1.14, "CCSD(T) on a cluster": -1.19, "HSE06-D3(BJ)": -1.28, "rev-vdW-DF2": -0.88, "RPBE": -0.33, "ωB97M-V on a cluster": -1.08}, "agreement": "The slab's 3 methods with dispersion agree on the sign, and span 0.40 eV, or 35% of r²SCAN+rVV10's value. RPBE, without dispersion, has the same sign as r²SCAN+rVV10.", "zero_point_term_to_add_eV": {"r²SCAN+rVV10": 0.05}}], "rate_constants": {"about": "log₁₀ of rates in s⁻¹ over one saddle at one site, by harmonic transition-state theory. Each takes its method's energies, and r²SCAN+rVV10's quantum vibrations of the atoms that the zero-point terms cover, with those under 50 cm⁻¹ raised to that. The spread is that of the methods with dispersion. It isn't the whole error, since tunnelling, other paths, anharmonic motion and the other atoms' entropy are left out. None is given where a barrier is too low for the theory, or from a molecule that the method binds by under 3kT. They haven't been checked against measurements, and aren't rates of growth or etching.", "tables": [{"of": "From the gas over the saddle. It's for a free site and an ideal gas at 1 Torr, and holds while adsorbed molecules mostly desorb again. None is given where they would mostly fill the site.", "rates": [{"celsius": 400, "log10_per_second": {"r²SCAN+rVV10": -3.2, "CCSD(T) on a cluster": -4.2, "HSE06-D3(BJ)": -2.6, "rev-vdW-DF2": -3.7, "RPBE": -9.3, "ωB97M-V on a cluster": -4.7}, "spread_in_decades": 2.1}, {"celsius": 600, "log10_per_second": {"r²SCAN+rVV10": -2.2, "CCSD(T) on a cluster": -2.9, "HSE06-D3(BJ)": -1.7, "rev-vdW-DF2": -2.5, "RPBE": -6.8, "ωB97M-V on a cluster": -3.3}, "spread_in_decades": 1.6}, {"celsius": 800, "log10_per_second": {"r²SCAN+rVV10": -1.4, "CCSD(T) on a cluster": -2.0, "HSE06-D3(BJ)": -1.1, "rev-vdW-DF2": -1.7, "RPBE": -5.2, "ωB97M-V on a cluster": -2.4}, "spread_in_decades": 1.3}, {"celsius": 1000, "log10_per_second": {"r²SCAN+rVV10": -0.9, "CCSD(T) on a cluster": -1.4, "HSE06-D3(BJ)": -0.6, "rev-vdW-DF2": -1.2, "RPBE": -4.1, "ωB97M-V on a cluster": -1.7}, "spread_in_decades": 1.1}]}, {"of": "From the path's start over the saddle. The molecule can desorb instead, so this doesn't rank gases by how readily they react.", "rates": [{"celsius": 400, "log10_per_second": {"r²SCAN+rVV10": 3.6, "CCSD(T) on a cluster": 3.1, "HSE06-D3(BJ)": 3.4, "rev-vdW-DF2": 3.5, "RPBE": null, "ωB97M-V on a cluster": 2.6}, "spread_in_decades": 1.0}, {"celsius": 600, "log10_per_second": {"r²SCAN+rVV10": 5.6, "CCSD(T) on a cluster": 5.2, "HSE06-D3(BJ)": 5.4, "rev-vdW-DF2": 5.6, "RPBE": null, "ωB97M-V on a cluster": 4.8}, "spread_in_decades": 0.8}, {"celsius": 800, "log10_per_second": {"r²SCAN+rVV10": 6.9, "CCSD(T) on a cluster": 6.6, "HSE06-D3(BJ)": 6.7, "rev-vdW-DF2": 6.8, "RPBE": null, "ωB97M-V on a cluster": 6.2}, "spread_in_decades": 0.7}, {"celsius": 1000, "log10_per_second": {"r²SCAN+rVV10": 7.8, "CCSD(T) on a cluster": 7.5, "HSE06-D3(BJ)": 7.6, "rev-vdW-DF2": 7.7, "RPBE": null, "ωB97M-V on a cluster": 7.2}, "spread_in_decades": 0.6}]}, {"of": "Backwards from the path's end over the saddle.", "rates": [{"celsius": 400, "log10_per_second": {"r²SCAN+rVV10": 0.7, "CCSD(T) on a cluster": -0.5, "HSE06-D3(BJ)": 0.3, "rev-vdW-DF2": 2.2, "RPBE": 0.8, "ωB97M-V on a cluster": -0.2}, "spread_in_decades": 2.7}, {"celsius": 600, "log10_per_second": {"r²SCAN+rVV10": 3.5, "CCSD(T) on a cluster": 2.5, "HSE06-D3(BJ)": 3.2, "rev-vdW-DF2": 4.7, "RPBE": 3.6, "ωB97M-V on a cluster": 2.8}, "spread_in_decades": 2.2}, {"celsius": 800, "log10_per_second": {"r²SCAN+rVV10": 5.3, "CCSD(T) on a cluster": 4.5, "HSE06-D3(BJ)": 5.0, "rev-vdW-DF2": 6.2, "RPBE": 5.3, "ωB97M-V on a cluster": 4.7}, "spread_in_decades": 1.7}, {"celsius": 1000, "log10_per_second": {"r²SCAN+rVV10": 6.5, "CCSD(T) on a cluster": 5.8, "HSE06-D3(BJ)": 6.2, "rev-vdW-DF2": 7.3, "RPBE": 6.5, "ωB97M-V on a cluster": 6.0}, "spread_in_decades": 1.5}]}]}, "notes": ["HSE06-D3(BJ)'s exact exchange is on VASP's coarser grid (PRECFOCK = Fast). "], "states": {"about": "All of these are r²SCAN+rVV10's, unless a key names another method. An atom's number is its place in the cell, and a bonded neighbour is any atom within about 1.3 times the sum of the covalent radii, which at a saddle can be a mere contact. Energies count from the surface before the step, with any arriving gas far away. An imaginary wavenumber is from DFT's curvature along a direction that the optimiser's model gave, so its size is roughly a lower limit. Stiff vibrations are the harmonic ones above 1300 cm⁻¹, of the atoms around the reacting bonds alone. A slab's gap and edges are those of the whole thin slab at its k-points, surface states and underside included, so they aren't the material's own. Those points omit Γ, so they can overstate even the slab's gap, and serve only to compare states. Where a molecule has no bound empty level, its LUMO is a state of its box. The dipole is the whole cell's, and is positive where its positive end is on top. Bader's charges are left out where their basins were doubtful, and on a slab with covalent bonds between like atoms, where their signs can mislead. Hirshfeld's are on another scale, and are usually several times smaller. ", "in_order": [{"state": "the surface before the step", "is": "a minimum", "lengths_Å": {"Ge11–H159": 1.54}, "stiff_vibrations_per_cm": [2064, 2159], "bonded_neighbours_Å": {"Ge11": "H159 1.54, Si23 2.39, Si27 2.39, Si12 2.45", "H159": "Ge11 1.54"}, "hirshfeld_charges_e": {"Ge11": 0.05, "H159": -0.06}, "gap_eV": {"r²SCAN+rVV10": 1.98, "HSE06-D3(BJ)": 2.41}, "band_edges_from_the_vacuum_eV": {"r²SCAN+rVV10": {"highest_filled": -5.38, "lowest_empty": -3.39}, "HSE06-D3(BJ)": {"highest_filled": -5.62, "lowest_empty": -3.2}}, "dipole_e_Å": 0.21}, {"state": "the arriving gas", "is": "a molecule of GeCl₂", "bonded_neighbours_Å": {"Ge161": "Cl162 2.18, Cl163 2.18"}, "hirshfeld_charges_e": {"Ge161": 0.36}, "homo_lumo_gap_eV": {"r²SCAN+rVV10": 3.6, "HSE06-D3(BJ)": 4.35}}, {"state": "the path's start", "is": "a minimum", "energy_eV": -0.67, "lengths_Å": {"Ge161–Ge11": 3.38, "Ge161–H159": 1.85, "Ge11–H159": 1.62}, "stiff_vibrations_per_cm": [1682, 2159], "bonded_neighbours_Å": {"Ge11": "H159 1.62, Si27 2.39, Si23 2.39, Si12 2.43", "H159": "Ge11 1.62, Ge161 1.85", "Ge161": "H159 1.85, Cl163 2.23, Cl162 2.23"}, "hirshfeld_charges_e": {"Ge11": 0.07, "H159": -0.08, "Ge161": 0.29}, "gap_eV": {"r²SCAN+rVV10": 1.9, "HSE06-D3(BJ)": 2.36}, "dipole_e_Å": 0.15}, {"state": "the saddle", "is": "a saddle", "energy_eV": 0.52, "lengths_Å": {"Ge161–Ge11": 2.58, "Ge161–H159": 1.71, "Ge11–H159": 1.98}, "angles_deg": {"H159–Ge11–Ge161": 41, "Ge11–H159–Ge161": 88}, "imaginary_wavenumber_per_cm": 247, "stiff_vibrations_per_cm": [1445, 2170], "bonded_neighbours_Å": {"Ge11": "Si23 2.38, Si27 2.38, Si12 2.52, Ge161 2.58", "H159": "Ge161 1.71", "Ge161": "H159 1.71, Cl163 2.21, Cl162 2.21, Ge11 2.58"}, "hirshfeld_charges_e": {"Ge11": 0.08, "H159": -0.09, "Ge161": 0.18}, "gap_eV": {"r²SCAN+rVV10": 1.43, "HSE06-D3(BJ)": 1.9}, "dipole_e_Å": -0.27}, {"state": "the path's end", "is": "a minimum", "energy_eV": -1.14, "lengths_Å": {"Ge161–Ge11": 2.42, "Ge161–H159": 1.53, "Ge11–H159": 3.46}, "stiff_vibrations_per_cm": [2097, 2173], "bonded_neighbours_Å": {"Ge11": "Si27 2.40, Si23 2.40, Si12 2.45, Ge161 2.42", "H159": "Ge161 1.53", "Ge161": "H159 1.53, Cl162 2.16, Cl163 2.17, Ge11 2.42"}, "hirshfeld_charges_e": {"Ge11": 0.0, "H159": -0.05, "Ge161": 0.28}, "gap_eV": {"r²SCAN+rVV10": 1.98, "HSE06-D3(BJ)": 2.41}, "dipole_e_Å": -0.18}]}, "structures": {"about": "Positions in Å of the reacting groups and the atoms that hold them, with the vacuum along +z. The slab is periodic in its plane, so two bonded atoms may be printed a cell apart. The minima and saddles are r²SCAN+rVV10's.", "the path's start": "Ge11 8.49 7.69 14.90; Si12 10.93 7.69 14.95; Si23 7.78 5.71 13.78; Si27 7.78 9.67 13.78; H159 8.10 7.69 16.48; Ge161 6.89 7.71 17.88; Cl162 5.77 9.42 16.96; Cl163 5.77 5.99 17.01", "the saddle": "Ge11 8.34 7.69 14.84; Si12 10.85 7.69 15.00; Si23 7.77 5.68 13.70; Si27 7.77 9.70 13.70; H159 6.51 7.69 15.59; Ge161 7.19 7.69 17.15; Cl162 5.94 9.44 17.67; Cl163 5.94 5.95 17.68", "the path's end": "Ge11 8.42 7.68 14.97; Si12 10.87 7.69 14.98; Si23 7.80 5.72 13.74; Si27 7.78 9.66 13.77; H159 6.27 6.94 17.57; Ge161 7.68 7.45 17.26; Cl162 7.89 9.30 18.36; Cl163 9.03 6.04 18.20"}, "run_times": ["relaxations with the learned potential PET-MAD and D3(BJ) (160 atoms): 31 s on 8 vCPUs (AMD EPYC).", "search for the step's paths with the learned potential PET-MAD and D3(BJ) (163 atoms): 3,331 s on 16 vCPUs (AMD EPYC).", "single points of a molecule or a capped cluster in HSE06-D3(BJ), ωB97M-V, r²SCAN+rVV10, in a triple-zeta basis, in PySCF, 5 runs (3 to 17 atoms): 28 to 242 s each on 8 vCPUs (AMD EPYC, Intel Xeon).", "CCSD(T) of a molecule or a capped cluster in a triple-zeta basis, with MP2 in a quadruple-zeta one, in PySCF, 2 runs (3 to 14 atoms): 25 to 134 s each on 8 vCPUs (AMD EPYC, Intel Xeon).", "CCSD(T) of a molecule or a capped cluster in a triple-zeta basis, with MP2 in a quadruple-zeta one, in PySCF, 3 runs (17 atoms): 701 to 1,157 s each on 16 vCPUs (AMD EPYC, Intel Xeon)."]}